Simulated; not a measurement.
{"formula": "KVO2(SO4)", "space_group": "P2_12_12_1", "property": "Bader charges", "method": {"name": "r²SCAN, with Bader's analysis of the density", "program": "our DFT code", "known_error": "In our tests on over 100 crystals, our DFT code's and VASP's mean charges of an element differed by 0.01 e in the median, and by about 0.3 e at most, in perchlorates, where our DFT code's match a calculation with all the electrons."}, "notes": ["Sites are numbered by element in the order of the structure's list, and are given only where an element's atoms differ by 0.05 e or more.", "A Bader charge is not an oxidation state: in a salt it's usually smaller, and in an alloy it also counts how the atoms share the space.", "Our own script averages the atoms' charges, and gives any maximum of the density on a bond between two like atoms of a non-metal or metalloid to those atoms.", "The remaining notes are on the crystal's structure and ground state.", "In our tests on thirteen oxides of pentavalent V, the gap in r²SCAN was from 13% narrower than the measured one to 30% wider, and more often wider."], "values": {"mean_charges_e": {"K": 0.91, "V": 2.31, "S": 4.05, "O": -1.21}, "charges_of_unlike_sites_e": {"O1": -0.76, "O2": -1.41, "O3": -1.42, "O4": -0.98, "O5": -1.36, "O6": -1.34}, "mean_basin_volumes_Å3": {"K": 20.1, "V": 6.8, "S": 3.6, "O": 15.8}}, "structure": {"cell": {"a": 5.437, "b": 8.322, "c": 11.09}, "sites": [["K", "4a", 0.0286, 0.1911, 0.1388], ["V", "4a", 0.034, 0.6545, 0.9382], ["S", "4a", 0.0343, 0.0509, 0.7892], ["O", "4a", 0.0103, 0.9897, 0.4935], ["O", "4a", 0.0124, 0.1484, 0.8964], ["O", "4a", 0.1138, 0.8869, 0.8105], ["O", "4a", 0.1639, 0.2895, 0.49], ["O", "4a", 0.2, 0.5576, 0.7852], ["O", "4a", 0.2111, 0.1268, 0.6984]], "relaxed_in": "r²SCAN", "starting_structure": "a calculated one from the Materials Project"}, "ground_state": {"method": "r²SCAN", "program": "our DFT code", "energy_above_hull_meV_per_atom": 0, "magnetic_order": "none"}, "run_times": {"this_property": ["Our DFT code, r²SCAN single point with Bader charges (36 atoms, 90 k-points): 35 s on 16 vCPUs (AMD EPYC)."]}}